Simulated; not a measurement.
{"formula": "Sr3ZnIn", "space_group": "Cmcm", "property": "phonon-limited electrical resistivity", "method": {"name": "Harmonic phonons and their coupling to the electrons by linear response in r²SCAN, without spin–orbit coupling, and then the Boltzmann equation, whose result our own script scales to the converged plasma energy", "program": "dft", "known_error": "In our tests it gave 0.35 to 1.6 times the measured resistivities of 37 compounds, and typically 0.85 times."}, "notes": ["The mesh of phonons stands for a supercell 11 Å wide. The electrons' smearing of 0.4 eV, with which the phonons were calculated, can hide a weak charge-density wave. For the sums over the Fermi surface, the phonons and their coupling were interpolated onto a much denser mesh.", "The resistivity that is given without an axis is the inverse of the conductivity's mean over directions, the mean free path is a mean too, and the plasma energy a root mean square.", "In our tests on 20 superconductors, λ in r²SCAN was typically 1.5 times the value inferred from experiment."], "caution": "Some of these results are doubtful; see the notes after them.", "structure": {"cell": {"a": 5.713, "b": 22.281, "c": 5.712}, "sites": [["Sr", "4c", 0, 0.0764, 0.25], ["Sr", "4c", 0, 0.2494, 0.25], ["Sr", "4c", 0, 0.4222, 0.25], ["Zn", "4c", 0, 0.6605, 0.25], ["In", "4c", 0, 0.8397, 0.25]], "relaxed_in": "r²SCAN", "starting_structure": "a calculated one from the Alexandria database"}, "values": {"resistivity_300K_microohm_cm": 71, "resistivity_by_axis_300K_microohm_cm": {"a": 79, "b": 62, "c": 74}, "resistivity_rise_300K_percent_per_K": 0.34, "resistivity_77K_microohm_cm": 16, "resistivity_of_8nm_wire_along_best_of_three_axes_300K_microohm_cm": 80, "current_weighted_mean_free_path_300K_nm": 5.0, "drude_lifetime_300K_fs": 12, "electronic_thermal_conductivity_by_wiedemann_franz_300K_W_per_m_K": 10, "plasma_energy_eV": 2.4, "plasma_energy_by_axis_eV": {"a": 2.3, "b": 2.6, "c": 2.3}, "root_mean_square_fermi_speed_1e6_m_per_s": 0.36, "states_of_both_spins_at_fermi_level_per_eV_per_atom": 0.63, "electron_phonon_coupling_lambda": 0.33, "transport_electron_phonon_coupling": 0.37, "phonon_energy_below_which_half_of_the_transport_coupling_lies_meV": 6.9, "phonon_energy_below_which_half_of_the_resistivity_at_77K_lies_meV": 6.7}, "ground_state": {"method": "r²SCAN", "program": "dft", "energy_above_hull_meV_per_atom": 40, "magnetic_order": "none"}, "notes_on_the_results": {"notes": ["In μΩ cm, the resistivity is 1207 times the transport coupling, λ_tr, over the square of the plasma energy in eV, times 0.99 for how fully 300 K excites the phonons, and times 0.93 for the rest: the current favours the states that scatter least, and the bands change within kT of the Fermi level. The rise with temperature and the value at 77 K are by Ziman's formula, which at 77 K lay 10 to 80% above the full Boltzmann equation in our tests.", "The wire is a square one along b, the best of three directions at right angles, whose walls scatter every electron diffusely. Wires in other directions may differ: in our two tests on cubic metals, they gave up to 7% more in NiAl, and about twice as much in ReO₃.", "The mean free path isn't scaled to the converged plasma energy, and its convergence with the mesh for the Fermi surface wasn't checked. With an eighth of the points on the mesh for the Fermi surface, the resistivity comes out within 1%, and the wire's differs by 1%. The full mesh's density of states is within 3% of the converged one. The phonons' own mesh wasn't refined. At q = (0, 1, 0), q = (0, 1, 0.5), q = (0.5, 0.5, 0) and q = (0.5, 0.5, 0.5) in the reciprocal axes of the cell that is given, where a distortion would double the primitive cell, the phonons are merely interpolated, so an instability there could be missed."]}, "run_times": {"this_property": ["r²SCAN single point (10 atoms, 32 k-points): 12 s on 4 vCPUs (Intel Xeon Platinum 8488C).", "r²SCAN relaxation (10 atoms, 100 k-points, 3 steps): 26 s on 4 vCPUs (Intel Xeon 6975P-C).", "r²SCAN relaxation (10 atoms, 280 k-points, 3 steps): 12 s on 16 vCPUs (AMD EPYC).", "r²SCAN DFPT electron–phonon coupling with its ground state, Boltzmann resistivity and Eliashberg equations (10 atoms, 162 k-points, 6-point q-mesh, 3,072-point fine k- and q-mesh): 41 min on 60 vCPUs (Intel Xeon).", "Together these used 41 vCPU-hours."]}}